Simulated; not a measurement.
{"formula": "Pb2CdO2IBr", "space_group": "Cm", "property": "one free layer's structure and bands, and the energy to peel it off the crystal", "method": {"name": "r²SCAN+rVV10, with HSE06 for the gap that is marked so", "program": "dft", "known_error": "In our tests its exfoliation energies lay within the wide scatter of measurements for three crystals and 35% under the one measurement for a fourth, the gaps of 11 monolayers were on average a fifth narrower than tunnelling spectra give on a substrate (which itself narrows them), and the ionisation energies of three dichalcogenides were within 0.15 eV of the usual values on a substrate, so that with the narrow gaps their affinities came out 0.4 to 0.6 eV too large, while wide-gap BN's ionisation energy was 1.5 eV too small. Those tests were all without HSE06."}, "notes": ["Here k is in the reciprocal vectors of the layer's cell.", "The layer is polar, so its ionisation energies and affinities are for its lower face and then its upper one, by the heights in its structure.", "The layer's other figures leave out spin–orbit coupling.", "The layer was relaxed with about 14 Å of vacuum between its images, keeping its symmetry, and wasn't tested for distortions or unstable vibrations. Its cell is converged to about 0.3% by its stress, with any steps made between relaxations in fixed cells.", "The space group and the ground state are the bulk crystal's, as are the sizes of the errors in the later notes, though their warnings about the method hold for the layer too.", "The remaining notes are on the crystal's structure and ground state.", "The gap of an oxide of Zn, Cd, In or tetravalent Sn in r²SCAN+rVV10 is often half the real one.", "With spin–orbit coupling a gap in r²SCAN+rVV10 is usually too narrow, so it needn't be nearer the real one than the gap without."], "caution": "Some of these results are doubtful; see the notes after them.", "structure": {"free_layer": {"layer_group_in_its_standard_setting": "cm11", "cell": {"a": 3.937, "b": 6.524, "gamma": 107.56}, "columns": ["element", "x", "y", "height_Å"], "atoms": [["Pb", 0.4613, 0.9225, -1.658], ["Pb", 0.9949, 0.9898, 1.359], ["Cd", 0.7278, 0.4556, -0.148], ["O", 0.8998, 0.7996, -0.589], ["O", 0.5553, 0.1105, 0.266], ["I", 0.2686, 0.5373, 2.136], ["Br", 0.189, 0.3779, -2.136]], "relaxed_in": "r²SCAN+rVV10"}, "bulk_crystal": {"cell": {"a": 12.45, "b": 3.955, "c": 8.195, "beta": 122.82}, "sites": [["Pb", "2a", 0, 0, 0], ["Pb", "2a", 0.3805, 0, 0.561], ["Cd", "2a", 0.1874, 0, 0.7695], ["O", "2a", -0.0027, 0, 0.716], ["O", "2a", 0.3822, 0, 0.8409], ["I", "2a", 0.765, 0, 0.1035], ["Br", "2a", 0.6232, 0, 0.4781]], "relaxed_in": "r²SCAN+rVV10", "starting_structure": "a calculated one from the Open Quantum Materials Database"}}, "values": {"exfoliation_energy_meV_per_Å2": 21.4, "exfoliation_energy_meV_per_atom": 75, "layer_band_gap_eV": 3.04, "layer_gap_is_direct": null, "layer_least_direct_gap_eV": 3.06, "layer_least_direct_gap_at": "k = (0, 0.5)", "layer_band_gap_hse06_eV": 3.52, "layer_band_gap_with_spin_orbit_eV": 2.62, "layer_ionisation_energy_eV": [5.85, 5.92], "layer_electron_affinity_eV": [2.81, 2.88], "layer_step_in_vacuum_level_eV": 0.07, "layer_magnetic_order": "none", "layer_thickness_between_outermost_nuclei_Å": 4.27, "layer_strain_when_freed_percent": {"least": -0.4, "greatest": -0.1}, "layer_spacing_in_the_crystal_Å": 6.89, "shortest_contact_between_layers_Å": 3.77}, "ground_state": {"method": "r²SCAN+rVV10", "program": "dft", "energy_above_hull_meV_per_atom": 5, "magnetic_order": "none"}, "notes_on_the_results": {"notes": ["The layer's gap comes out indirect, with its valence top at a point near k = (0.07, 0.45) and its conduction bottom at k = (0, 0.5), but by under 0.1 eV, too little for the method to settle.", "In HSE06, by the DFT code, at the same positions and without spin–orbit coupling or a dipole correction, the layer's gap is 3.52 eV, direct or nearly so. The crystal's gap in HSE06 is 2.98 eV.", "In the DFT code's r²SCAN+rVV10, with no dipole correction, the layer's gap is 2.62 eV with spin–orbit coupling and 3.04 eV without.", "The shortest contact between the crystal's layers is Pb–I, which may be partly a chemical bond, unlike those in the van der Waals crystals of our tests."]}, "run_times": {"this_property": ["r²SCAN+rVV10 single point, 14 runs (7 atoms): from 16 s (36 k-points, cell with vacuum) to 34 s (144 k-points) on 4 vCPUs (Intel Xeon), summing to 5.4 min.", "r²SCAN+rVV10 relaxation in a fixed cell, 4 runs (7 atoms, 36 k-points, cell with vacuum): from 7 s (4 steps) to 12 s (6 steps) on 16 vCPUs, summing to 38 s.", "r²SCAN+rVV10 single point with band energies, 2 runs (7 atoms, bands at 60 k-points, cell with vacuum): 11 s (36 k-points) and 13 s (24 k-points) on 16 vCPUs (AMD EPYC).", "r²SCAN+rVV10 single point with band energies, 4 runs (7 atoms, cell with vacuum): from 23 s (36 k-points, bands at 12 k-points) to 35 s (36 k-points, bands at 30 k-points) on 4 vCPUs (Intel Xeon), summing to 1.9 min.", "HSE06 single point with band energies, 2 runs (7 atoms): 20 s (72 k-points, bands at 3 k-points) and 47 s (15 k-points, bands at 4 k-points, cell with vacuum) on 16 vCPUs.", "r²SCAN+rVV10+SOC single point with band energies, 2 runs (7 atoms, 15 k-points, cell with vacuum): 13 s (bands at 13 k-points) and 14 s (with a search for the band edges over many further k-points) on 16 vCPUs.", "Together these used 70 vCPU-minutes."]}}